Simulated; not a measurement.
{"formula": "Ca2MgCrN4", "space_group": "Pmn2_1", "property": "relaxed structure and formation energy", "method": {"name": "r²SCAN", "program": "dft", "known_error": "On compounds other than oxides and halides in our tests, it missed measured formation enthalpies by 0.06 eV per atom and volumes by 1.6% on average. Its competing phases and elements may have used any of our builds. Put on one zero, their energies agreed within 0.13 meV per atom in nine of ten, but about one magnetic run in fifty ended in another state."}, "notes": ["A learned potential took the relaxation's first steps, and DFT finished it. No distortion of lower symmetry was looked for, except any that an order of spins or orbitals brings, so the crystal may be unstable against one.", "The hull is built from a list of measured and predicted phases of these elements, in the same method. Most of those were relaxed by a learned potential and then loosely by DFT, which in a few left the potential's cell as it was.", "In our tests the cohesive energies of 22 transition metals missed by 0.4 eV per atom on average, and a compound carries its elements' errors in proportion.", "A label such as N1 counts that element's sites, in the structure's order.", "Our list of phases has no other structure of this formula, so none was compared.", "The gap in r²SCAN is typically 20 to 30% too narrow, by our tests."], "caution": "Some of these results are doubtful; see the notes after them.", "values": {"formation_energy_eV_per_atom": -0.971, "energy_above_hull_meV_per_atom": 106, "cohesive_energy_eV_per_atom": 4.54, "band_gap_eV": 1.8, "gap_is_direct": false, "least_direct_gap_eV": 1.85, "density_g_per_cm3": 3.07, "volume_Å3_per_atom": 14.37, "magnetic_order": "none", "dimensions_of_bonding": 3, "is_polar": true, "nearest_neighbours_Å": {"Cr–N": 1.7, "Mg–N": 2.02, "Ca–N": 2.25}, "neighbours": {"Ca": "5 N (4 at 2.25 to 2.46 and 1 at 2.95 Å)", "Mg": "4 N (1 at 2.02, 1 at 2.05 and 2 at 2.18 Å) [MgN₄, with angles of 104, 105, 108 and 125°]", "Cr": "4 N (1 at 1.70, 1 at 1.71 and 2 at 1.79 Å) [CrN₄ tetrahedron, angles 106 to 115°]", "N1": "1 Cr at 1.71 Å, 1 Mg at 2.05 Å and 2 Ca at 2.32 Å", "N2": "1 Cr at 1.70 Å, 1 Mg at 2.02 Å and 2 Ca at 2.25 Å", "N3": "1 Cr at 1.79 Å, 1 Mg at 2.18 Å and 3 Ca (1 at 2.37, 1 at 2.46 and 1 at 2.95 Å)"}, "shortest_distances_of_other_pairs_Å": {"Ca–Cr": 3.22, "Ca–Mg": 3.27, "Mg–Cr": 3.33, "Ca–Ca": 3.42}, "lowest_mixture_of_other_formulas": [{"formula": "Ca3CrN4", "space_group": "Pbca", "share_of_atoms": 0.667, "formation_energy_eV_per_atom": -1.176, "structure_is_by_analogy": true}, {"formula": "Mg3CrN4", "space_group": "Pmn2_1", "share_of_atoms": 0.333, "formation_energy_eV_per_atom": -0.878, "structure_is_from": "Alexandria"}], "energy_above_that_mixture_meV_per_atom": 106}, "structure": {"cell": {"a": 6.875, "b": 6.209, "c": 5.384}, "sites": [["Ca", "4b", 0.2487, 0.1888, 0], ["Mg", "2a", 0, 0.3427, 0.4864], ["Cr", "2a", 0, 0.6689, 0.9769], ["N", "2a", 0, 0.4212, 0.1163], ["N", "2a", 0, 0.6287, 0.6652], ["N", "4b", 0.2193, 0.8111, 0.0455]], "relaxed_in": "r²SCAN", "before_relaxation": {"source": "a calculated one from the Alexandria database", "space_group": "Pmn2_1", "cell": {"a": 6.938, "b": 6.245, "c": 5.432}, "sites": [["Ca", "4b", 0.2489, 0.1882, 0], ["Mg", "2a", 0, 0.3429, 0.4865], ["Cr", "2a", 0, 0.6691, 0.9778], ["N", "2a", 0, 0.4188, 0.1152], ["N", "2a", 0, 0.6306, 0.6643], ["N", "4b", 0.2196, 0.8111, 0.0479]]}}, "notes_on_the_results": {"notes": ["In a separate calculation of its elastic constants at 0 K, a strain lowered the structure's energy, so it came out mechanically unstable. These values are for it undistorted.", "Through its 5 N, Ca shares edges with 2 Ca, 1 Mg and 1 Cr, and corners with 4 Ca (Ca–N–Ca 95 to 171°), 3 Mg and 3 Cr. Through its 4 N, Mg shares edges with 2 Ca, and corners with 6 Ca and 4 Cr. Through its 4 N, Cr shares edges with 2 Ca, and corners with 6 Ca and 4 Mg.", "The formation energy is relative to fcc Ca, hcp Mg, antiferromagnetic bcc Cr and N₂ molecules.", "No moments survive from a start with parallel spins.", "The band gap is indirect, from the zone-boundary point k = (0, 0.5, 0) to a point near k = (0, 0.5, 0.26). At their nearest, the two edges' k-points lie 0.30 Å⁻¹ apart. The least direct gap lies at the zone-boundary point k = (0, 0.5, 0). Here k is in the reciprocal axes of the conventional cell."]}, "run_times": {"relaxation_and_ground_state": ["The learned potential PET-OMat, first guess at the structure, which DFT may not use (16 atoms): 10 s on 4 vCPUs (AMD EPYC).", "r²SCAN single point, 2 runs (16 atoms): 22 s (48 k-points, spin-polarised) and 27 s (160 k-points) on 4 vCPUs.", "r²SCAN relaxation (16 atoms, 48 k-points, 7 steps): 22 s on 4 vCPUs (AMD EPYC).", "r²SCAN single point with band energies (16 atoms, 48 k-points, bands at 73 k-points): 15 s on 16 vCPUs (AMD EPYC).", "r²SCAN single point with band energies, 2 runs (16 atoms, 48 k-points): 20 s (bands at 28 k-points) and 20 s (bands at 13 k-points) on 4 vCPUs.", "Together these used 12 vCPU-minutes."]}}